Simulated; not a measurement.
{"formula": "CsNbS6", "space_group": "Cc", "property": "spin–orbit splittings at the band edges", "method": {"name": "r²SCAN with spin–orbit coupling", "program": "dft", "known_error": "In our tests on 11 semiconductors with no atom heavier than tellurium, r²SCAN's split-off energies were typically 5% under the measured ones (in Carrier and Wei, arXiv:cond-mat/0403409), while its gaps are usually too narrow, and its spin splittings have had only one test against measurement (Sakano et al., arXiv:1205.3005)."}, "notes": ["The bands, and so the gap, were made self-consistent with spin–orbit coupling, with no atom moved.", "Coordinates of k are in the reciprocal axes of the conventional cell.", "The remaining notes are on the crystal's structure and ground state.", "The gap in r²SCAN+rVV10 is typically 20 to 30% too narrow, by our tests."], "caution": "The crystal's structure or ground state is in some doubt; see the notes after the results.", "values": {"r²SCAN_gap_without_the_coupling_eV": 1.99, "r²SCAN_gap_with_the_coupling_eV": 1.97, "valence_top_at": "near k = (0.19, 0.98, −0.35)", "conduction_bottom_at": "near k = (0.08, 0, −0.17)", "valence_spin_splitting_meV": 23, "conduction_spin_splitting_meV": 9}, "structure": {"cell": {"a": 8.473, "b": 14.114, "c": 7.187, "beta": 83.52}, "sites": [["Cs", "4a", 0, 0.1615, 0], ["Nb", "4a", 0.0163, 0.4832, 0.6787], ["S", "4a", 0.0874, 0.3158, 0.5713], ["S", "4a", 0.199, 0.3782, 0.1105], ["S", "4a", 0.2301, 0.0368, 0.3145], ["S", "4a", 0.2427, 0.4768, 0.8982], ["S", "4a", 0.3875, 0.1012, 0.4705], ["S", "4a", 0.4208, 0.1192, 0.9273]], "relaxed_in": "r²SCAN+rVV10", "starting_structure": "a guess, made by putting other elements into another crystal's structure, and relaxing or resizing it with learned potentials"}, "ground_state": {"method": "r²SCAN+rVV10", "program": "dft", "energy_above_hull_meV_per_atom": 4, "magnetic_order": "none"}, "notes_on_the_results": {"notes": ["Without the coupling, neither edge is a threefold level that lies clear of the other bands, so no split-off energy is given.", "Spins at the valence edge: the band's two branches lie 23 meV apart. The edge lies 0.179 Å⁻¹ from the zone-boundary point k = (0, 1, 0.5), where time reversal makes them meet, and 64 meV higher than the band there. That is more than the splitting, so the edge has been moved by something else, and no linear coefficient describes it. Close to that point the band's branches part by 2αk, with α of 0.54 eV Å roughly along [2 0 3] and next to nothing across it, which doesn't count as the edge's.", "Spins at the conduction edge: the band's two branches lie 9.4 meV apart. The edge lies 0.166 Å⁻¹ from Γ, where time reversal makes them meet, and 26 meV lower than the band there. That is more than the splitting, so the edge has been moved by something else, and no linear coefficient describes it.", "The remaining notes are on the crystal's structure and ground state.", "The crystal's relaxation moved far from the starting structure."]}, "run_times": {"this_property": ["r²SCAN single point (16 atoms, 24 k-points): 24 s on 4 vCPUs (Intel Xeon).", "r²SCAN single point (16 atoms, 96 k-points): 7 s on 16 vCPUs (AMD EPYC).", "r²SCAN single point with band energies, 3 runs (16 atoms, 24 k-points): from 8 s (bands at 45 k-points) to 9 s (bands at 40 k-points) on 16 vCPUs (AMD EPYC), summing to 25 s.", "r²SCAN+SOC single point with band energies (16 atoms, 24 k-points, with a search for the band edges over many further k-points): 93 s on 16 vCPUs (Intel Xeon).", "Together these used 35 vCPU-minutes."]}}